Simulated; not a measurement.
{"formula": "Rb2AgEuF6", "space_group": "P-1", "property": "electric field gradients and quadrupole couplings", "method": {"name": "r²SCAN", "program": "dft", "known_error": "In our tests on 74 crystals, none a known magnet or with a U, 83 quadrupole couplings lay typically 10% from the measured ones, but small ones can be far off, and in four salts with nearly degenerate d orbitals Fe's Mössbauer splittings were mostly 1.6 to 3 times too large."}, "notes": ["The gradients are for atoms at rest. Vzz is the tensor's principal value of largest size. A coupling is the size of eQVzz/h, for the isotope's tabulated quadrupole moment Q (Stone, IAEA, INDC(NDS)-0833, 2021). A site's number counts its element's sites in the structure's order.", "Spin–orbit coupling is left out, which can move the gradients at and beside Eu. In our tests it moved some heavy elements' by next to nothing, and Bi's in Bi₂Se₃ by over half.", "The gradients are those of the magnetic state, whose order, uneven filling of the orbitals or slight distortion can give a site a gradient or an asymmetry that the structure's symmetry forbids. Where it makes a site's atoms differ, the largest is given. An NQR line leaves out the hyperfine field of that order, which would split it.", "The remaining notes are on the crystal's structure and ground state.", "r²SCAN puts Eu's filled 4f levels too high, which narrows the gap of a compound of divalent Eu or closes it, and its volume can be 5% too small. It also binds trivalent Eu too weakly, by about 0.6 eV for each Eu atom beyond its usual error, in our test against measurement.", "Beside the open 4f shell of trivalent Ce, Eu or Yb, the gap in r²SCAN usually opens at the 4f levels, and was 4 to 8 times too narrow in our tests on five oxides.", "r²SCAN can choose the wrong magnetic order, or give one to a crystal that really has none."], "caution": "The crystal's structure or ground state is in some doubt; see the notes after the results.", "structure": {"cell": {"a": 6.357, "b": 6.366, "c": 6.378, "alpha": 61.39, "beta": 61, "gamma": 62.03}, "sites": [["Rb", "2i", 0.2553, 0.2381, 0.2421], ["Ag", "1a", 0, 0, 0], ["Eu", "1h", 0.5, 0.5, 0.5], ["F", "2i", 0.1795, 0.3417, 0.7663], ["F", "2i", 0.3047, 0.8004, 0.6788], ["F", "2i", 0.3057, 0.7653, 0.2141]], "relaxed_in": "r²SCAN", "starting_structure": "a calculated one, made by putting other elements into a structure from the Materials Project or the Crystallography Open Database and relaxing it with the learned potential PET-OMat"}, "values": {"sites": {"Rb": {"Vzz_1e21_V_per_m2": -3.04, "asymmetry": 0.5, "Vzz_axis": "at 23° to its shortest bond (to F)", "isotope": "87Rb", "quadrupole_coupling_size_MHz": 9.81, "highest_NQR_line_MHz": 5.11}, "Ag": {"Vzz_1e21_V_per_m2": 1.03, "asymmetry": 0.59}, "Eu": {"Vzz_1e21_V_per_m2": null}, "F1": {"Vzz_1e21_V_per_m2": 3.08, "asymmetry": 0.23}, "F2": {"Vzz_1e21_V_per_m2": 2.73, "asymmetry": 0.25}, "F3": {"Vzz_1e21_V_per_m2": 3.1, "asymmetry": 0.11}}}, "ground_state": {"method": "r²SCAN", "program": "dft", "energy_above_hull_meV_per_atom": 52, "magnetic_order": "ferromagnetic", "kind_of_order_is_decided_in_this_method": false}, "notes_on_the_results": {"notes": ["In 10²¹ V/m², Vzz comes out as +6.07 (asymmetry 0.25) at Eu. That isn't given as a value, since the f shell isn't half full, and this calculation can't be relied on for which of its orbitals are filled.", "The remaining notes are on the crystal's structure and ground state.", "The crystal's relaxation began in space group I4/m with 10 atoms in the primitive cell, and didn't keep that symmetry.", "Its Eu has a moment of about 6 μB, which marks it as trivalent, or nearly so. The real trivalent ion has no moment in its ground state, since its orbital moment, which is left out here, cancels its spin. r²SCAN also puts its one empty majority-spin 4f level at or just above the Fermi level, which closes any real gap or makes it far too narrow.", "The magnetic order is undecided, since the lowest states are too close to rank with confidence.", "The gap depends on the order: in r²SCAN and on the same k-points, another state, with opposed spins and no net moment, has a gap that is 0.12 eV wider."]}, "run_times": {"this_property": ["r²SCAN single point with electric field gradients (20 atoms, 108 k-points, spin-polarised): 51 s on 16 vCPUs (AMD EPYC)."]}}